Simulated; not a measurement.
{"formula": "Cu2MgSe2", "space_group": "P2_1", "property": "relaxed structure and formation energy", "method": {"name": "r²SCAN", "program": "dft", "known_error": "On compounds other than oxides and halides in our tests, it missed measured formation enthalpies by 0.06 eV per atom and volumes by 1.6% on average. Its competing phases and elements may have used any of our builds. Put on one zero, their energies agreed within 0.13 meV per atom in nine of ten, but about one magnetic run in fifty ended in another state."}, "notes": ["The hull is built from a list of measured and predicted phases of these elements, in the same method. Most of those were relaxed by a learned potential and then loosely by DFT, which in a few left the potential's cell as it was.", "In our tests the cohesive energies of 22 transition metals missed by 0.4 eV per atom on average, and a compound carries its elements' errors in proportion.", "A label such as Cu1 counts that element's sites, in the structure's order.", "The formation energy is relative to fcc Cu, hcp Mg and trigonal Se.", "Our list of phases has no other structure of this formula, so none was compared.", "r²SCAN puts Cu's and Ag's filled d levels too high, so such a compound's gap is typically 0.6 to 1.1 eV too narrow, and can close."], "caution": "Some of these results are doubtful; see the notes after them.", "structure": {"cell": {"a": 4.159, "b": 4.16, "c": 12.29, "beta": 93.33}, "sites": [["Cu", "2a", 0.0754, 0, 0.0517], ["Cu", "2a", 0.1512, 0.8479, 0.468], ["Mg", "2a", 0.291, 0.9958, 0.7389], ["Se", "2a", 0.1827, 0.5001, 0.1385], ["Se", "2a", 0.3509, 0.4978, 0.6166]], "relaxed_in": "r²SCAN", "before_relaxation": {"source": "a calculated one from the Alexandria database", "space_group": "P2_1", "cell": {"a": 4.223, "b": 4.208, "c": 12.537, "beta": 96.47}, "sites": [["Cu", "2a", 0.0487, 0, 0.0554], ["Cu", "2a", 0.1451, 0.8428, 0.4673], ["Mg", "2a", 0.3267, 0.991, 0.7348], ["Se", "2a", 0.1282, 0.4995, 0.1451], ["Se", "2a", 0.3712, 0.4935, 0.6143]]}}, "values": {"formation_energy_eV_per_atom": -0.581, "energy_above_hull_meV_per_atom": 104, "cohesive_energy_eV_per_atom": 3.49, "band_gap_eV": 0.42, "gap_is_direct": false, "least_direct_gap_eV": 0.51, "density_g_per_cm3": 4.84, "volume_Å3_per_atom": 21.23, "magnetic_order": "none", "dimensions_of_bonding": 3, "is_polar": true, "nearest_neighbours_Å": {"Cu–Se": 2.36, "Mg–Se": 2.55}, "neighbours": {"Cu1": "3 Se (2 at 2.37 and 1 at 2.51 Å) and 2 Cu at 2.50 Å [CuSe₃, flat, with angles of 119 and 123°]", "Cu2": "3 Se (1 at 2.36, 1 at 2.44 and 1 at 2.45 Å) and 2 Cu at 2.58 Å [CuSe₃, flat, with angles of 102, 120 and 138°]", "Mg": "4 Se (1 at 2.55, 2 at 2.58 and 1 at 2.59 Å) [MgSe₄ tetrahedron, angles 103 to 117°]", "Se1": "3 Cu (2 at 2.37 and 1 at 2.51 Å) and 2 Mg at 2.55 and 2.58 Å", "Se2": "3 Cu (1 at 2.36, 1 at 2.44 and 1 at 2.45 Å) and 2 Mg at 2.58 and 2.59 Å"}, "shortest_distances_of_other_pairs_Å": {"Cu–Mg": 3.38}, "lowest_mixture_of_other_formulas": [{"formula": "Cu3Se2", "space_group": "P-42_1m", "share_of_atoms": 0.5, "formation_energy_eV_per_atom": -0.191, "structure_is_from": "the Materials Project"}, {"formula": "MgSe", "space_group": "P6_3mc", "share_of_atoms": 0.4, "formation_energy_eV_per_atom": -1.473, "structure_is_from": "the Materials Project"}, {"formula": "Cu", "share_of_atoms": 0.1}], "energy_above_that_mixture_meV_per_atom": 104}, "notes_on_the_results": {"notes": ["DFT reaches this structure both by itself and after a learned potential has taken the relaxation's first steps. No distortion of lower symmetry was looked for, except any that an order of spins or orbitals brings, so the crystal may be unstable against one.", "With a gap as narrow as this crystal's, r²SCAN can put the wrong valley lowest, as it does in Ge.", "Through its 3 Se, Cu1 shares edges with 2 Cu, and corners with 2 Cu (Cu–Se–Cu 123°) and 6 Mg. Through its 3 Se, Cu2 shares corners with 6 Cu (Cu–Se–Cu 65 to 120°) and 6 Mg. Through its 4 Se, Mg shares corners with 12 Cu and 4 Mg (Mg–Se–Mg 107 to 108°).", "The MgSe in the mixture lies 11 meV per atom below a measured form, which is in space group Fm-3m (COD 9008673).", "No moments survive from a start with parallel spins.", "The band gap is indirect, from the zone-boundary point k = (0.5, 0, 0) to Γ. The least direct gap lies at Γ. Here k is in the reciprocal axes of the conventional cell."]}, "run_times": {"relaxation_and_ground_state": ["The learned potential PET-MAD, first guess at the structure, which DFT may not use (10 atoms): 10 s on 4 vCPUs (AMD EPYC).", "r²SCAN single point, 5 runs (10 atoms): from 23 s (50 k-points, spin-polarised) to 87 s (240 k-points) on 4 vCPUs (Intel Xeon), summing to 4.3 min.", "r²SCAN relaxation (10 atoms, 100 k-points, 10 steps): 26 s on 16 vCPUs (Intel Xeon).", "r²SCAN relaxation (10 atoms, 50 k-points, 6 steps): 46 s on 4 vCPUs (Intel Xeon).", "r²SCAN single point with band energies (10 atoms, 112 k-points, bands at 191 k-points): 22 s on 16 vCPUs (Intel Xeon).", "r²SCAN single point with band energies (10 atoms, 112 k-points, bands at 10 k-points): 41 s on 4 vCPUs (Intel Xeon).", "Together these used 36 vCPU-minutes."]}}